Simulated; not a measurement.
{"formula": "Pt(HF2)F4", "space_group": "C2/m", "property": "a calculation that gave no result", "of": {"calculation": "magnetocrystalline anisotropy", "settings": {"functional": "r2SCAN", "self-consistent": false}}, "method": {"name": "magnetocrystalline anisotropy, for the crystal as relaxed in r²SCAN+rVV10", "program": "dft"}, "notes": ["The remaining notes are on the crystal's structure and ground state.", "Without a U, the gap in r²SCAN+rVV10 of a compound with moments on an open d shell can be several times too narrow.", "With spin–orbit coupling a gap in r²SCAN+rVV10 is usually too narrow, so it needn't be nearer the real one than the gap without.", "The magnetic orders were compared without spin–orbit coupling, which is strong on Pt, and can change which is lowest.", "r²SCAN+rVV10 can choose the wrong magnetic order, or give one to a crystal that really has none."], "structure": {"cell": {"a": 4.976, "b": 8.273, "c": 5.249, "beta": 117.4}, "sites": [["Pt", "2a", 0, 0, 0], ["H", "2c", 0, 0, 0.5], ["F", "4i", 0.1777, 0, 0.7364], ["F", "8j", 0.229, 0.3412, 0.7686]], "relaxed_in": "r²SCAN+rVV10", "starting_structure": "a calculated one from the Alexandria database"}, "ground_state": {"method": "r²SCAN+rVV10", "program": "dft", "energy_above_hull_meV_per_atom": 4, "magnetic_order": "antiferromagnetic"}, "notes_on_the_results": {"notes": ["The anisotropy is not settled, since second variation couldn't be solved, and self-consistent runs alone aren't made for an order of so low a symmetry. The finest k-mesh has 108 points, with a smearing of 0.05 eV."]}, "run_times": {"this_calculation": ["r²SCAN single point with force-theorem magnetic anisotropy, stopped by an error (16 atoms, 108 k-points, spin-polarised): 27 s on 16 vCPUs (Intel Xeon).", "r²SCAN single point (16 atoms, 108 k-points, spin-polarised): 10 s on 16 vCPUs (Intel Xeon).", "pymatgen, Ewald sums of magnetic dipoles: 1 s on 4 vCPUs (AMD EPYC).", "Together these used 9.9 vCPU-minutes."]}}